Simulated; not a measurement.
{"formula": "Mn2InO5", "space_group": "Pbam", "property": "magnetic ground state among collinear orders", "method": {"name": "r²SCAN+U (U = 1.7 eV on Mn)", "program": "dft", "known_error": "On oxides and halides with a U in our tests, it told rightly whether a magnet has a net moment or is an antiferromagnet in 158 of 184, missed measured ordered moments by 0.3 μB on average, and gave an order to 10 of 11 that really have none. Its competing phases and elements may have used any of our builds. Put on one zero, their energies agreed within 0.13 meV per atom in nine of ten, but about one magnetic run in fifty ended in another state."}, "notes": ["The moments are spins alone, and a site's is that within a sphere whose radius is about 0.4 of its atom's shortest bond.", "A label such as Mn1 counts that element's sites, in the structure's order.", "In our tests on oxides, the gap in r²SCAN with a U missed measured ones by 0.5 eV on average, and was about as often too wide as too narrow."], "caution": "Some of these results are doubtful; see the notes after them.", "values": {"magnetic_order": "antiferromagnetic", "kind_of_order_is_decided_in_this_method": true, "net_moment_μB_per_formula_unit": 0.0, "site_moments_μB": {"Mn1": [2.56, -2.56], "Mn2": [3.28, -3.28], "O3": [0.04, -0.04]}, "list_of_orders": [{"order": "the ground state's order (spins opposed in none of the Mn1–Mn1 pairs at 2.75 Å, none at 2.88 Å, none of the Mn2–Mn2 pairs at 2.97 Å and all of the Mn1–Mn2 pairs at 3.55 Å)", "energy_meV_per_magnetic_atom": -13.8}, {"order": "spins opposed in none of the Mn1–Mn1 pairs at 2.75 Å, all at 2.88 Å, none of the Mn2–Mn2 pairs at 2.97 Å and all of the Mn1–Mn2 pairs at 3.55 Å", "energy_meV_per_magnetic_atom": -12.0}, {"order": "spins opposed in none of the Mn1–Mn1 pairs at 2.75 Å, none at 2.88 Å, half of the Mn2–Mn2 pairs at 2.97 Å and 3/4 of the Mn1–Mn2 pairs at 3.55 Å", "energy_meV_per_magnetic_atom": -3.7}, {"order": "parallel spins", "energy_meV_per_magnetic_atom": 0}, {"order": "spins opposed in all of the Mn1–Mn1 pairs at 2.75 Å, none at 2.88 Å, all of the Mn2–Mn2 pairs at 2.97 Å and half of the Mn1–Mn2 pairs at 3.55 Å", "energy_meV_per_magnetic_atom": 1.7}]}, "structure": {"cell": {"a": 7.627, "b": 8.02, "c": 5.62}, "sites": [["Mn", "4e", 0, 0, 0.2437], ["Mn", "4g", 0.1044, 0.3434, 0], ["In", "4h", 0.1537, 0.6469, 0.5], ["O", "4f", 0, 0.5, 0.2369], ["O", "4g", 0.1294, 0.9014, 0], ["O", "4h", 0.1432, 0.9174, 0.5], ["O", "8i", 0.1398, 0.1919, 0.2501]], "relaxed_in": "r²SCAN+U (U = 1.7 eV on Mn)", "starting_structure": "a calculated one from the Materials Project"}, "ground_state": {"method": "r²SCAN+U", "program": "dft", "energy_above_hull_meV_per_atom": 6}, "notes_on_the_results": {"notes": ["By their coarse meshes of k-points, the list's energies can be several meV off.", "Spins are parallel out to 3.18 Å, and opposed in all of the Mn1–Mn2 pairs at 3.54 Å and in all of the Mn2–Mn2 pairs at 4.10 Å. The spins form alternating (010) layers, 1.3 to 1.5 Å apart.", "This is the lowest state found from 44 collinear starts. The list's distances and energies, per Mn, are from rougher runs with fewer k-points, on the structure relaxed from parallel spins. With the two compared states relaxed and with the full k-points, this state lies 15.2 meV per Mn below parallel spins. The list leaves out further states, from −1.9 up.", "The electrons with a U may settle in several states, and this is the lowest that a search found in this cell."]}}